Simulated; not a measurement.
{"formula": "Sr2MnInSe5", "space_group": "Cmc2_1", "property": "Bader charges", "method": {"name": "r²SCAN+rVV10, with Bader's analysis of the density", "program": "our DFT code", "known_error": "In our tests on over 100 crystals, our DFT code's and VASP's mean charges of an element differed by 0.01 e in the median, and by about 0.3 e at most, in perchlorates, where our DFT code's match a calculation with all the electrons."}, "notes": ["Sites are numbered by element in the order of the structure's list, and are given only where an element's atoms differ by 0.05 e or more.", "A Bader charge is not an oxidation state: in a salt it's usually smaller, and in an alloy it also counts how the atoms share the space.", "Our own script averages the atoms' charges, and gives any maximum of the density on a bond between two like atoms of a non-metal or metalloid to those atoms.", "Electrons between the atoms, as in an electride, count as an atom's unless the density has a maximum there.", "The remaining notes are on the crystal's structure and ground state.", "Without a U, r²SCAN+rVV10 can turn an insulating sulfide or selenide with moments into a metal, as r²SCAN did GaV₄S₈ in our tests, though most such metals had no gap in HSE06 either.", "r²SCAN+rVV10 can give a metal moments that are too large, or that the real one lacks, and can choose the wrong order."], "values": {"mean_charges_e": {"Sr": 1.52, "Mn": 1.19, "In": 1.13, "Se": -1.07}, "charges_of_unlike_sites_e": {"Se1": -0.93, "Se2": -1.08, "Se3": -0.92, "Se4": -1.29, "Se5": -1.13}, "mean_basin_volumes_Å3": {"Sr": 19.5, "Mn": 12.7, "In": 19.4, "Se": 33.5}}, "structure": {"cell": {"a": 4.059, "b": 18.279, "c": 12.868}, "sites": [["Sr", "4a", 0, 0.1042, 0], ["Sr", "4a", 0, 0.1299, 0.3535], ["Mn", "4a", 0, 0.228, 0.6268], ["In", "4a", 0, 0.4364, 0.2132], ["Se", "4a", 0, 0.059, 0.592], ["Se", "4a", 0, 0.2729, 0.9939], ["Se", "4a", 0, 0.2939, 0.2555], ["Se", "4a", 0, 0.3662, 0.669], ["Se", "4a", 0, 0.4975, 0.3881]], "relaxed_in": "r²SCAN+rVV10", "starting_structure": "a calculated one from the Alexandria database"}, "ground_state": {"method": "r²SCAN+rVV10", "program": "our DFT code", "energy_above_hull_meV_per_atom": 73, "magnetic_order": "ferromagnetic"}, "run_times": {"this_property": ["Our DFT code, r²SCAN+rVV10 single point with Bader charges (18 atoms, 192 k-points, spin-polarised): 2.6 min on 16 vCPUs (AMD EPYC)."]}}